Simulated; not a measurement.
{"what": "The least recoil energy that knocks GeSiF₃ off a surface, as in sputtering and in the ion step of plasma atomic layer etching", "surface": "Si₀.₅Ge₀.₅(100)-(2×1), with one H on each dimer atom, then modified (H replaced by F: 6 in the cell, or 4.9 per nm²)", "kick": "It's given to the group GeSiF₃, led by its Ge, along the outward normal. All its atoms get the same velocity, whereas a real collision usually hits one. Of a recoil of the Ge alone, only 46% would be the motion of the group as a whole, so its threshold could be quite different.", "series": "Other records change the material, its ending, the modifier, its coverage, the kicked atoms or the angle.", "method": "Born–Oppenheimer molecular dynamics in plane-wave PAW DFT, with r²SCAN in VASP, a cutoff of 400 eV and no dipole correction. It has a shifted 2×2 mesh, Gaussian smearing of 0.08 eV, whose free energy it follows, and the PAW files F, Ge, H and Si.", "search": "The kicked atoms are given one common velocity, and the rest start still, at 0 K. Velocity Verlet moves them on VASP's forces, with no thermostat and a time step that keeps each move under about 0.1 Å. As bonds stretch, the electrons are solved again from spin-polarised starts, and a lower state is taken. A trial near the threshold then goes back to about where that state became the lower. The energy that it still gains is added to the outward motion of the kicked atoms and their ligands. A trial ends once the leading atom has turned back, or has come clear, with whatever it carries, by 2.5 Å more than the covalent radii's sum and at least 4 Å, or by 0.8 Å less once it's over the whole slab and pulled by under 0.2 eV/Å. One that does neither in 1.6 ps or 700 steps, or that nears the slab's next image, counts as not leaving. One that is clear counts as leaving if it has energy to spare. That is its kinetic energy along the normal, less the binding that remains and the numerical drift of the total energy, of which a hot molecule, or one with atoms that weren't kicked, is charged only its rise's share. The binding comes from the slab and the fragment calculated apart, each neutral and as it stands. Kicks are tried until one that takes it off and one that doesn't lie within 6%. That assumes that a stronger kick never does less, which can fail where the atom runs into others or can take them with it. Where that seemed likely, a weaker kick was tried too.", "limits": "This is one site and one direction, and counts only the first flight. What leaves is taken to be neutral, and the electrons stay in their lowest state that was found. Their total spin is free to change, which a real flight may be too quick for, and would then cost more. There are no vibrations, which would spread the threshold, and no spin–orbit coupling, which would lower it for a heavy open-shell atom. It isn't the ion energy at which sputtering begins, since an ion passes on only part of its energy, and that has to be turned outwards.", "check_against_measurements": "Three thresholds in r²SCAN were checked against electron-beam damage. A threshold's largest part is the energy to free an atom, which was checked by 24 elements' cohesive energies, without zero-point or spin–orbit terms. In r²SCAN those are a mean of 0.36 eV (6%) off, and the differences between elements 0.51 eV (25%), of which 94% have the right sign. The three thresholds meet the marks that were set beforehand, and those differences miss theirs, of 20%. Neither check has a surface of this sort, so it's unchecked.", "slab": "F₆Ge₂₈H₁₈Si₂₈, over 122 Å². The slab was cut from the bulk crystal, with 7 atomic layers and an H-capped back. The lowest 2 layers and their H are held. Of the surface before its modification: The alloy is one random arrangement, with each layer half Ge and every dimer Si–Ge, whereas Ge gathers at a real face. The modified layer is the lowest, in r²SCAN+rVV10 in our DFT code, of those that learned potentials proposed after 7,932 trial structures. A plasma leaves a layer that is less ordered, and often thicker. Its lattice is r²SCAN+rVV10's, from our DFT code. Its free atoms were relaxed in r²SCAN in VASP, to a largest force of 0.04 eV/Å.", "threshold_in_r²SCAN": {"eV": 12.8, "between_eV": [12.49, 13.03], "found": "as the middle of those two kicks, to within 2.1%", "the_Ge_leaves_just_above_it_as": "GeF₃Si, so stretched that it may come apart", "ratio_to_the_frozen_removal_energy": 2.04}, "doubts": ["Some of these results are doubtful; see the notes after them."], "the_kicked_atoms": {"about": "In r²SCAN, before the kick. Bonds are judged by distance, up to 1.25 times the covalent radii's sum, but none is counted between a compound's cations, and only one for an H on a non-metal. Bader's charges scatter by about 0.1 e between like atoms, and divide a bond between the host's own atoms unreliably.", "kicked_mass_Da": 157.7, "depth_of_the_Ge_under_the_highest_atom_Å": 2.99, "bonds_to_the_rest_Å": {"Ge–Si": [2.4, 2.46], "Ge–Ge": [2.47]}, "bonds_within_the_group_Å": {"Ge–Si": [2.35], "Si–F": [1.58, 1.58, 1.59]}, "Bader_charges_e": {"the_kicked_Ge": -0.28, "the_whole_group": -0.3, "mean_of_the_atoms_that_hold_it": {"Ge": -0.12, "Si": 0.52}}, "the_slab's_gap_on_these_k_points_eV": 0.64}, "frozen_removal_energy": {"about": "The energy to take the kicked atoms far away with every atom frozen, theirs and the slab's, as single points on the r²SCAN structure. The slab and the free atoms are each neutral, and each the lowest that a few starting spins led to. The other methods start from r²SCAN's electronic states, and only rVV10 has long-range dispersion. Nothing relaxes, so it's more than a desorption energy.", "eV": {"r²SCAN": 6.27, "r²SCAN+rVV10": 6.57, "PBEsol": 6.11, "RPBE": 5.19, "HSE06": 6.28}, "the_methods": "agree that it costs energy", "spread_eV": 1.37, "spread_%_of_r²SCAN's": 21.9, "moments_in_r²SCAN_μB": {"free GeSiF₃": 1, "the slab that is left": 0.15}, "note": "A level of the slab's is partly filled, by the smearing or at only some k-points, so its moment isn't an isolated vacancy's."}, "trials_in_r²SCAN": [{"kick_eV": 9.078, "outcome": "the Ge turned back", "kicked_atoms_that_tore_off_the_Ge": ["SiF₃"], "others_that_flew_clear_and_were_taken_out": ["SiF₃, with 2.11 eV along the normal"], "after_fs": 133, "steps_calculated": 101, "gained_by_changes_of_spin_state_eV": 0.04, "drift_of_the_total_energy_%_of_the_kick": 1.3}, {"kick_eV": 11.35, "outcome": "the Ge turned back", "kicked_atoms_that_tore_off_the_Ge": ["SiF₃"], "others_that_flew_clear_and_were_taken_out": ["SiF₃, with 2.48 eV along the normal"], "after_fs": 174, "steps_calculated": 116, "highest_rise_of_the_group's_centre_Å": 3.07, "gained_by_changes_of_spin_state_eV": 0.01, "drift_of_the_total_energy_%_of_the_kick": 1.2}, {"kick_eV": 11.97, "outcome": "the Ge turned back", "kicked_atoms_that_tore_off_the_Ge": ["SiF₃"], "others_that_flew_clear_and_were_taken_out": ["SiF₃, with 2.48 eV along the normal"], "after_fs": 204, "steps_calculated": 136, "highest_rise_of_the_group's_centre_Å": 3.4, "gained_by_changes_of_spin_state_eV": 0.01, "drift_of_the_total_energy_%_of_the_kick": 1.2}, {"kick_eV": 12.49, "outcome": "the Ge turned back", "kicked_atoms_that_tore_off_the_Ge": ["SiF₃"], "others_that_flew_clear_and_were_taken_out": ["SiF₃, with 2.28 eV along the normal"], "after_fs": 460, "steps_calculated": 307, "highest_rise_of_the_group's_centre_Å": 4.24, "gained_by_changes_of_spin_state_eV": 0.01, "drift_of_the_total_energy_%_of_the_kick": 1.0}, {"kick_eV": 13.03, "outcome": "GeF₃Si leaves, and is so stretched that it may come apart", "kicked_atoms_that_tore_off_the_Ge": ["SiF₃"], "after_fs": 217, "steps_calculated": 145, "highest_rise_of_the_group's_centre_Å": 4.33, "kinetic_energy_along_the_normal_eV": 2.85, "binding_that_remains_eV": 0.11, "spare_eV": 2.71, "gained_by_changes_of_spin_state_eV": 0.02, "drift_of_the_total_energy_%_of_the_kick": 1.0}, {"kick_eV": 14.19, "outcome": "GeF₃Si leaves, and is so stretched that it may come apart", "after_fs": 168, "steps_calculated": 112, "highest_rise_of_the_group's_centre_Å": 4.85, "kinetic_energy_along_the_normal_eV": 4.41, "binding_that_remains_eV": 0.14, "spare_eV": 4.22, "gained_by_changes_of_spin_state_eV": 0.02, "drift_of_the_total_energy_%_of_the_kick": 0.7}], "the_slowest_flight_that_left": {"about": "In r²SCAN, after the kick of 13.03 eV. The rise, the kinetic energy and the pull are along the normal, for the centre of mass of the kicked atoms with any ligands that hung on them, less any that have broken away. Their moment is that within the PAW spheres, which hold only part of it. Rows are left out where a bonded atom had swung too far from the leading one to be counted.", "columns": ["fs", "rise_Å", "kinetic_energy_eV", "the_cell's_potential_energy_eV", "pull_back_eV_per_Å", "moment_μB"], "rows": [[13.3, 0.52, 12.18, 0.84, 2.93, 0.0], [26.8, 1.03, 10.36, 2.35, 4.12, 0.0], [41.8, 1.53, 8.32, 3.84, 3.95, 0.0], [58.3, 2.03, 6.65, 5.11, 2.79, 0.0], [76.3, 2.52, 5.56, 6.12, 1.85, 0.0], [95.8, 3.01, 4.76, 7.11, 1.37, 0.0], [197.8, 4.02, 0.89, 9.05, -0.21, 0.69]], "hardest_pull_eV_per_Å": 4.14, "at_a_rise_of_Å": 1.18, "as_GeF₃Si_comes_clear": {"angle_from_the_normal_deg": 17, "kinetic_energy_of_its_sideways_motion_eV": 0.26, "kinetic_energy_of_its_rotation_and_vibration_eV": 0.08, "kinetic_energy_of_the_slab_eV": 0.82, "largest_move_of_an_atom_of_the_slab_Å": 1.3}}, "tests_of_the_method": {"The frozen removal energy in r²SCAN on a Γ-centred 3×3 mesh": {"eV": 6.3, "difference_eV": 0.03, "difference_%": 0.5}}, "structure": {"about": "In Å, with atoms counted from 0.", "cell": [[11.067, 0.0, 0.0], [0.0, 11.067, 0.0], [0.0, 0.0, 26.1]], "symbols": ["Si", "Si", "Ge", "Si", "Ge", "Si", "Ge", "Ge", "Ge", "Si", "Ge", "Si", "Si", "Si", "Ge", "Ge", "H", "H", "H", "H", "H", "H", "H", "H", "H", "H", "H", "H", "H", "H", "H", "H", "Si", "Ge", "Ge", "Si", "Ge", "Si", "Si", "Ge", "Si", "Ge", "Si", "Ge", "Si", "Ge", "Ge", "Si", "Ge", "Si", "Si", "Ge", "Si", "Ge", "Ge", "Si", "Si", "Si", "Ge", "Ge", "Si", "Si", "Ge", "Si", "Ge", "Ge", "Si", "H", "F", "F", "Si", "Ge", "Ge", "Si", "Ge", "H", "F", "F", "F", "F"], "positions": [[8.3, 5.533, 2.959], [0.0, 8.3, 2.959], [8.3, 0.0, 2.959], [0.0, 2.767, 2.959], [2.767, 5.533, 2.959], [5.533, 8.3, 2.959], [2.767, 0.0, 2.959], [5.533, 2.767, 2.959], [9.683, 4.15, 4.343], [1.383, 6.917, 4.343], [9.683, 9.683, 4.343], [1.383, 1.383, 4.343], [4.15, 4.15, 4.343], [6.917, 6.917, 4.343], [4.15, 9.683, 4.343], [6.917, 1.383, 4.343], [7.483, 4.721, 2.046], [9.133, 6.326, 2.044], [0.831, 9.102, 2.049], [10.237, 7.505, 2.044], [7.467, 10.225, 2.018], [9.121, 0.841, 2.006], [10.257, 1.954, 2.036], [0.807, 3.582, 2.037], [3.584, 6.371, 2.0], [1.93, 4.685, 2.029], [6.342, 9.119, 2.042], [4.724, 7.488, 2.036], [1.928, 10.234, 2.017], [3.598, 0.842, 2.015], [6.372, 3.599, 2.017], [4.704, 1.916, 2.021], [0.046, 5.542, 5.712], [2.773, 8.255, 5.745], [11.052, 0.049, 5.757], [2.721, 2.808, 5.693], [5.568, 5.502, 5.715], [8.261, 8.301, 5.709], [5.536, 11.046, 5.722], [8.334, 2.739, 5.794], [1.368, 4.176, 7.129], [4.212, 6.882, 7.198], [1.383, 9.685, 7.023], [4.096, 1.358, 7.026], [6.952, 4.15, 7.107], [9.68, 6.92, 7.049], [6.879, 9.668, 7.177], [9.7, 1.4, 7.238], [2.754, 5.531, 8.63], [5.542, 8.26, 8.66], [2.711, 10.987, 8.386], [5.524, 2.75, 8.401], [8.29, 5.562, 8.418], [11.073, 8.388, 8.469], [8.3, 11.057, 8.64], [0.029, 2.813, 8.533], [7.054, 6.886, 9.924], [3.879, 9.523, 9.825], [6.764, 1.374, 9.986], [-0.469, 6.509, 10.781], [9.653, 9.601, 9.986], [6.077, 5.098, 11.138], [8.668, 7.944, 11.497], [4.816, 0.303, 11.112], [7.77, 3.324, 11.213], [1.772, 7.388, 9.982], [0.032, 11.06, 11.103], [5.714, 5.472, 12.533], [1.005, 10.233, 12.083], [5.212, -0.048, 12.635], [13.436, 2.819, 13.23], [4.229, 4.084, 9.972], [9.698, 4.27, 9.903], [1.41, 1.332, 9.757], [3.197, 2.159, 11.127], [8.162, 2.985, 12.663], [-0.809, 12.054, 12.053], [12.798, 1.65, 14.084], [14.561, 3.496, 14.118], [12.296, 3.915, 13.043]], "held_atoms": [0, 1, 2, 3, 4, 5, 6, 7, 8, 9, 10, 11, 12, 13, 14, 15, 16, 17, 18, 19, 20, 21, 22, 23, 24, 25, 26, 27, 28, 29, 30, 31], "kicked_atoms": [74, 70, 77, 78, 79], "direction_of_the_kick": [0, 0, 1], "moves_of_over_0.2_Å_by_the_end_of_the_trial_at_13.03_eV": {"Si 50": [0.06, 0.01, 0.23], "Ge 51": [-0.1, -0.05, 0.3], "Ge 54": [-0.13, 0.11, 0.23], "Si 57": [0.05, -0.09, 0.18], "Ge 58": [-0.1, -0.05, 0.36], "Si 63": [0.27, -0.65, 0.42], "Si 66": [-0.01, 0.2, 0.19], "F 68": [0.04, 0.28, 0.2], "F 69": [0.76, -1.06, 0.02], "Si 70": [0.32, -0.71, 6.44], "Ge 71": [-0.32, -0.04, 0.18], "Ge 74": [0.57, -0.04, 4.33], "H 75": [-0.01, 0.16, 0.14], "F 76": [0.0, 0.16, 0.23], "F 77": [0.6, -0.77, 6.54], "F 78": [0.52, -0.72, 6.13], "F 79": [0.33, -0.7, 6.89]}}, "notes_on_the_results": {"doubts": ["A kick of 9.078 eV already tears SiF₃ off the Ge, which stays. So the kick that the Ge needs doesn't show how strongly it's held."]}, "run_times": ["r²SCAN relaxation in VASP (80 atoms): 1,221 s on 32 vCPUs (AMD EPYC).", "single point in VASP (r²SCAN), 6 runs (75 to 80 atoms): 83 to 1,431 s each on 32 vCPUs (AMD EPYC, Intel Xeon).", "single points of a free atom or molecule in VASP, in several spin states (r²SCAN), 3 runs (5 atoms): 82 to 132 s each on 16 vCPUs (AMD EPYC).", "a leg of a r²SCAN trajectory in VASP, 19 runs (80 atoms): 1,747 to 5,108 s each on 32 vCPUs (AMD EPYC, Intel Xeon).", "single points in VASP (r²SCAN, r²SCAN+rVV10, PBEsol, RPBE), 2 runs (75 to 80 atoms): 199 to 545 s each on 32 vCPUs (AMD EPYC, Intel Xeon).", "single points of a free atom or molecule in VASP, in several spin states (r²SCAN, r²SCAN+rVV10, PBEsol, RPBE) (5 atoms): 137 s on 16 vCPUs (AMD EPYC).", "r²SCAN single point in VASP, with Bader's charges by critic2 (80 atoms): 146 s on 32 vCPUs (AMD EPYC).", "single points in VASP (r²SCAN, HSE06), 2 runs (75 to 80 atoms): 1,131 to 4,878 s each on 32 vCPUs (Intel Xeon).", "single points of a free atom or molecule in VASP, in several spin states (r²SCAN, HSE06) (5 atoms): 124 s on 16 vCPUs (AMD EPYC)."]}